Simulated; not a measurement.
{"subject": "A step of wet etching: the Si–N bond of Si(NH₂)(OH)₂–N(SiH₃)₂, attacked in water by two HF, with 3 further water molecules", "context": "The cluster is a free molecule that stands for one site of silicon nitride, with no lattice to hold it. The etchant is met in concentrated HF. Clusters and etchants are crossed systematically, so this needn't be a workable etch, and one step's rate isn't a film's etch rate.", "cluster_smiles": "N[Si:1](O)(O)[N:2]([SiH3])[SiH3]", "etchant_smiles": "[FH:3].F", "numbered_atoms": "1 is the centre, 2 leaves it, and 3 or an atom like it attacks. Protons on N, O, S and halogens are free to move, so the names are of the starting forms.", "total_charge": 0, "method": {"search": "A learned potential (OrbMol-v2), with a correction for the solvent that we fitted to DFT, searched at random for the complexes, intermediates and saddles, with protons passing directly or by way of the other molecules. It kept only paths on which the named etchant breaks the named bond, though a water may bind the centre too, and which leave the cluster's other bonds whole. So an attack by another of the molecules, on another bond or on a capping group may be faster. Most of that search ran on a quicker network that we taught to copy the potential, which then refined the lowest. All structures are closed shells, so no path by way of radicals, or of the solid's own electrons and holes, was searched.", "structures_and_vibrations": "B3LYP-D4 in PySCF, in a C-PCM continuum of water with SMD's radii (but at least 2 Å for metals), then converged the lowest candidates, followed each saddle downhill to both its ends by relaxations in short steps, and gave the vibrations, by differences of its forces. Its basis is def2-SVP on H to F, and def2-TZVP on heavier atoms without the main groups' f functions, with diffuse functions on N, chalcogens and halogens. Every structure, vibration and energy here is from DFT or beyond. ", "energies": "Final energies are single points by PySCF, in the def2-TZVPD basis with density fitting, in SMD's continuum of water at 25 °C, with SMD18's radii for Br and I and at least 2 Å for each metal. Elements past Kr have def2's scalar-relativistic core potentials, and there is no other relativity, no spin–orbit coupling and no counterpoise correction. The second continuum is C-PCM, with 1.2 times the van der Waals radii (1.32 Å for H, and at least 2.4 Å for metals) and no surface tensions. The values in a vacuum are on the same structures. There most ions with two or more negative charges don't bind their last electrons, which only the basis holds in. CCSD(T) is a composite estimate of its basis limit in a vacuum, with ωB97M-V's solvation energy added: Hartree–Fock in quadruple zeta, MP2's correlation extrapolated from triple and quadruple zeta (both by PySCF), and Psi4's DLPNO-CCSD(T) less its local MP2 in triple zeta, with its normal cut-offs, but for a tight one on pairs and looser ones on triples. The bases are jun-cc-pV(n+d)Z for H, B to F and Al to Cl, cc-pwCVnZ for the d block, and aug-cc-pwCVnZ less its highest diffuse shell for the heavier p block, with core potentials from Cu on. The d block's outer cores and the heavier p block's d shells are correlated, and other cores are frozen. On 14 small reactions of ours, the local approximation was 0.014 eV (0.6% of their mean size) from canonical CCSD(T) on average, and at most 0.04 eV (3%), and bound every complex a little too weakly.", "charges_and_bond_orders": "Charges, Wiberg's bond orders (both in intrinsic atomic orbitals) and frontier levels are ωB97M-V's in SMD. Atoms are numbered by their lines in that point's own structure, and angles are in degrees.", "free_energies": "A free energy adds to each method's energy the zero-point and thermal terms of a rigid rotor and harmonic oscillator, with Grimme's free-rotor entropy for soft modes, at 1 mol/L. Each state is the lowest arrangement that was found for it, with no symmetry number or entropy of conformers, so values are for one bond. Changes of conformer and of hydrogen bonds, the moves of protons away from an intermediate's centre or within the reactants' and products' complexes, and a metal's uptake of water are all taken to be fast.", "barriers_and_rates": "The barrier is the largest rise in free energy along the path, from the separate reactants, their complex, or any intermediate that is reached before that rise's top. B3LYP-D4, with estimated thermal terms, judges which minima off the path are so reached. But where such a minimum seemed deep enough to raise the barrier, and its way in lay within about 30 kJ/mol of that top, ωB97M-V at 25 °C settles it for all methods. Every method's barrier is along the path that is lowest by ωB97M-V, which needn't be its own lowest. Rates are Eyring's, with no tunnelling or recrossing. The continuum is that of pure water at 25 °C at every temperature, which is a rough stand-in for a hot or concentrated bath, and its own entropy is counted in the energy. Bringing molecules together costs a gas's entropy here, so a barrier from the separate reactants probably grows too fast with temperature, by roughly 15 kJ/mol in 100 K, and these rates give no reliable activation energy."}, "known_errors": "These calculations missed their check against measurements, in every method. On 31 measured rates of molecules in water, ωB97M-V's barriers are 13 kJ/mol (17%) off on average, which is over a hundredfold in rate. It orders 49 of 53 clearly different pairs of molecules' rates rightly, but its differences are about as far off as the measured ones are large. Against 19 etch rates of Si, Ge and their compounds, each taken as one site's barrier, it's 27 kJ/mol (30%) off, and orders only 16 of 21 clear pairs rightly, so it doesn't predict selectivities. Its 22 activation energies are 30 kJ/mol (51%) too low on average. No molecule tested an oxidation, fluoride's attack on Si, or any bond of Si or Ge but Si–O, and nothing tested HfO₂, ZrO₂, a low-k film or any III–V compound but AlN. For Si–N bonds, ωB97M-V's barriers are 38 kJ/mol (40%) too low on average against six etch rates of silicon nitride, and they wrongly make it faster than silica in dilute HF. In our own tests, three new searches in place of the one, with an earlier and less thorough way of following them up, moved 102 barriers by 4 kJ/mol (6%) on average, 13 of them by over 10, and by at most 26. Converging and vibrating the structures again in a triple-zeta basis on every atom moved 21 smaller cases' barriers by 1.2 kJ/mol (1.4%) on average, and by at most 4. The forces leave out the grid's response. Adding it, on a finer grid, moved 34 structures' free energies by 0.3 kJ/mol on average (0.4% of a typical barrier), and by at most 3.", "separate_reactants": {"about": "The zero of every level is the cluster alone at 1 mol/L, and the etchant together with its waters at 1 mol/L, each in the continuum. That leaves out the coming together of HF and HF from a dilute bath, whose free energy is +4 kJ/mol by ωB97M-V at 1 mol/L, from three waters round each.", "cluster": {"centre": "Si2", "centre's_charge": 1.84, "centre's_neighbours": [{"atoms": "Si2–N5", "group": "N(Si)(Si), which leaves", "length_ang": 1.724, "bond_order": 0.73, "charge": -1.34, "hydrogen_bonds_accepted": 0}, {"atoms": "Si2–N1", "group": "NH₂", "length_ang": 1.697, "bond_order": 0.83, "charge": -1.05, "hydrogen_bonds_accepted": 0, "angle_from_the_leaving_atom": 110}, {"atoms": "Si2–O3", "group": "OH", "length_ang": 1.65, "bond_order": 0.74, "charge": -0.91, "hydrogen_bonds_accepted": 0, "angle_from_the_leaving_atom": 115}, {"atoms": "Si2–O4", "group": "OH", "length_ang": 1.653, "bond_order": 0.73, "charge": -0.9, "hydrogen_bonds_accepted": 0, "angle_from_the_leaving_atom": 102}], "highest_filled_eV": -9.826, "lowest_empty_eV": 0.737}, "etchant_with_its_waters": {"molecules": "2 HF + 3 H₂O", "highest_filled_eV": -11.835}}, "mechanism": "associative: the centre takes a new group, and the bond breaks afterwards", "lowest_path_found": [{"point": "the reactants' complex", "molecules": "Si₃H₁₁N₂O₂⁺ + HF₂⁻ + 3 H₂O", "free_energy_at_25_C_kJ_per_mol": {"ωB97M-V": -8.1, "PBE0-D3(BJ)": -15.3, "r²SCAN-D4": -15.6, "LC-ωPBE-D3(BJ)": -9.8, "ωB97M-V in C-PCM": -5.0}, "energy_without_thermal_terms_by_ωB97M-V_kJ_per_mol": -80.3, "centre": "Si2", "centre's_charge": 1.87, "centre's_neighbours": [{"atoms": "Si2–N5", "group": "N(Si)(Si), which leaves", "length_ang": 1.704, "bond_order": 0.78, "charge": -1.34, "hydrogen_bonds_accepted": 0}, {"atoms": "Si2–N1", "group": "NH₃", "length_ang": 1.826, "bond_order": 0.55, "charge": -0.82, "hydrogen_bonds_accepted": 0, "angle_from_the_leaving_atom": 109}, {"atoms": "Si2–O3", "group": "OH", "length_ang": 1.614, "bond_order": 0.82, "charge": -0.92, "hydrogen_bonds_accepted": 0, "angle_from_the_leaving_atom": 110}, {"atoms": "Si2–O4", "group": "OH", "length_ang": 1.613, "bond_order": 0.81, "charge": -0.92, "hydrogen_bonds_accepted": 0, "angle_from_the_leaving_atom": 111}]}, {"point": "saddle 1", "what": "Between the two ends of its descents, Si2–F9 forms.", "unstable_mode_per_cm": "133i", "that_mode_mostly_changes": ["Si2–F9"], "free_energy_at_25_C_kJ_per_mol": {"ωB97M-V": 9.8, "PBE0-D3(BJ)": 13.1, "r²SCAN-D4": 6.6, "LC-ωPBE-D3(BJ)": 10.6, "ωB97M-V in C-PCM": 15.4}, "energy_without_thermal_terms_by_ωB97M-V_kJ_per_mol": -61.5, "centre": "Si2", "centre's_charge": 1.85, "centre's_neighbours": [{"atoms": "Si2–N5", "group": "N(Si)(Si), which leaves", "length_ang": 1.71, "bond_order": 0.75, "charge": -1.34, "hydrogen_bonds_accepted": 0}, {"atoms": "Si2–N1", "group": "NH₃", "length_ang": 1.857, "bond_order": 0.53, "charge": -0.79, "hydrogen_bonds_accepted": 0, "angle_from_the_leaving_atom": 102}, {"atoms": "Si2–O3", "group": "OH", "length_ang": 1.643, "bond_order": 0.75, "charge": -0.87, "hydrogen_bonds_accepted": 1, "angle_from_the_leaving_atom": 118}, {"atoms": "Si2–O4", "group": "OH", "length_ang": 1.615, "bond_order": 0.82, "charge": -0.91, "hydrogen_bonds_accepted": 0, "angle_from_the_leaving_atom": 116}, {"atoms": "Si2–F9", "group": "F", "length_ang": 2.38, "bond_order": 0.15, "charge": -0.62, "hydrogen_bonds_accepted": 1, "angle_from_the_leaving_atom": 85}]}, {"point": "intermediate 1", "what": "an adduct", "molecules": "Si₃H₁₁N₂O₂F + HF + 3 H₂O", "free_energy_at_25_C_kJ_per_mol": {"ωB97M-V": -26.4, "PBE0-D3(BJ)": -22.7, "r²SCAN-D4": -33.3, "LC-ωPBE-D3(BJ)": -23.3, "ωB97M-V in C-PCM": -21.1}, "energy_without_thermal_terms_by_ωB97M-V_kJ_per_mol": -108.9, "centre": "Si2", "centre's_charge": 1.85, "centre's_neighbours": [{"atoms": "Si2–N5", "group": "N(Si)(Si), which leaves", "length_ang": 1.747, "bond_order": 0.71, "charge": -1.34, "hydrogen_bonds_accepted": 0}, {"atoms": "Si2–N1", "group": "NH₃", "length_ang": 2.011, "bond_order": 0.41, "charge": -0.77, "hydrogen_bonds_accepted": 0, "angle_from_the_leaving_atom": 92}, {"atoms": "Si2–O3", "group": "OH", "length_ang": 1.685, "bond_order": 0.69, "charge": -0.88, "hydrogen_bonds_accepted": 1, "angle_from_the_leaving_atom": 120}, {"atoms": "Si2–O4", "group": "OH", "length_ang": 1.664, "bond_order": 0.72, "charge": -0.88, "hydrogen_bonds_accepted": 1, "angle_from_the_leaving_atom": 119}, {"atoms": "Si2–F9", "group": "F", "length_ang": 1.708, "bond_order": 0.49, "charge": -0.63, "hydrogen_bonds_accepted": 0, "angle_from_the_leaving_atom": 93}]}, {"point": "saddle 2", "what": "Between the two ends of its descents, Si2–F8 forms and H29 moves from F8 to O12.", "unstable_mode_per_cm": "190i", "that_mode_mostly_changes": ["Si2–F8", "F8–H29", "O12–H29"], "free_energy_at_25_C_kJ_per_mol": {"ωB97M-V": 4.5, "PBE0-D3(BJ)": 13.3, "r²SCAN-D4": -3.6, "LC-ωPBE-D3(BJ)": 10.3, "ωB97M-V in C-PCM": 9.6}, "energy_without_thermal_terms_by_ωB97M-V_kJ_per_mol": -80.9, "centre": "Si2", "centre's_charge": 1.84, "centre's_neighbours": [{"atoms": "Si2–N5", "group": "N(Si)(Si), which leaves", "length_ang": 1.788, "bond_order": 0.63, "charge": -1.34, "hydrogen_bonds_accepted": 0}, {"atoms": "Si2–N1", "group": "NH₃", "length_ang": 1.934, "bond_order": 0.46, "charge": -0.75, "hydrogen_bonds_accepted": 0, "angle_from_the_leaving_atom": 95}, {"atoms": "Si2–O3", "group": "OH", "length_ang": 1.72, "bond_order": 0.6, "charge": -0.87, "hydrogen_bonds_accepted": 1, "angle_from_the_leaving_atom": 99}, {"atoms": "Si2–O4", "group": "OH", "length_ang": 1.722, "bond_order": 0.63, "charge": -0.88, "hydrogen_bonds_accepted": 1, "angle_from_the_leaving_atom": 104}, {"atoms": "Si2–F8", "group": "F", "length_ang": 2.259, "bond_order": 0.2, "charge": -0.6, "hydrogen_bonds_accepted": 1, "angle_from_the_leaving_atom": 170}, {"atoms": "Si2–F9", "group": "F", "length_ang": 1.694, "bond_order": 0.51, "charge": -0.62, "hydrogen_bonds_accepted": 0, "angle_from_the_leaving_atom": 95}], "other_changing_bonds": [{"atoms": "F8–H29", "length_ang": 1.201, "bond_order": 0.35}, {"atoms": "O12–H29", "length_ang": 1.152, "bond_order": 0.47}]}, {"point": "intermediate 2", "what": "an adduct", "molecules": "Si₃H₁₁N₂O₂F₂⁻ + H₃O⁺ + 2 H₂O", "free_energy_at_25_C_kJ_per_mol": {"ωB97M-V": -12.8, "PBE0-D3(BJ)": -3.6, "r²SCAN-D4": -22.1, "LC-ωPBE-D3(BJ)": -8.3, "ωB97M-V in C-PCM": -5.4}, "energy_without_thermal_terms_by_ωB97M-V_kJ_per_mol": -106.4, "centre": "Si2", "centre's_charge": 1.84, "centre's_neighbours": [{"atoms": "Si2–N5", "group": "N(Si)(Si), which leaves", "length_ang": 1.837, "bond_order": 0.58, "charge": -1.33, "hydrogen_bonds_accepted": 0}, {"atoms": "Si2–N1", "group": "NH₃", "length_ang": 1.994, "bond_order": 0.42, "charge": -0.75, "hydrogen_bonds_accepted": 0, "angle_from_the_leaving_atom": 89}, {"atoms": "Si2–O3", "group": "OH", "length_ang": 1.772, "bond_order": 0.55, "charge": -0.84, "hydrogen_bonds_accepted": 2, "angle_from_the_leaving_atom": 96}, {"atoms": "Si2–O4", "group": "OH", "length_ang": 1.787, "bond_order": 0.51, "charge": -0.82, "hydrogen_bonds_accepted": 1, "angle_from_the_leaving_atom": 90}, {"atoms": "Si2–F8", "group": "F", "length_ang": 1.729, "bond_order": 0.49, "charge": -0.66, "hydrogen_bonds_accepted": 0, "angle_from_the_leaving_atom": 173}, {"atoms": "Si2–F9", "group": "F", "length_ang": 1.718, "bond_order": 0.48, "charge": -0.63, "hydrogen_bonds_accepted": 0, "angle_from_the_leaving_atom": 92}]}, {"point": "saddle 3", "what": "Between the two ends of its descents, H23 moves from O11 to O4 and H30 moves from O12 to O11.", "unstable_mode_per_cm": "629i", "that_mode_mostly_changes": ["O12–H30", "O11–H30"], "free_energy_at_25_C_kJ_per_mol": {"ωB97M-V": -9.2, "PBE0-D3(BJ)": -2.7, "r²SCAN-D4": -21.6, "LC-ωPBE-D3(BJ)": -4.9, "ωB97M-V in C-PCM": -0.5}, "energy_without_thermal_terms_by_ωB97M-V_kJ_per_mol": -96.2, "centre": "Si2", "centre's_charge": 1.83, "centre's_neighbours": [{"atoms": "Si2–N5", "group": "N(Si)(Si), which leaves", "length_ang": 1.838, "bond_order": 0.58, "charge": -1.33, "hydrogen_bonds_accepted": 0}, {"atoms": "Si2–N1", "group": "NH₃", "length_ang": 1.967, "bond_order": 0.43, "charge": -0.75, "hydrogen_bonds_accepted": 0, "angle_from_the_leaving_atom": 91}, {"atoms": "Si2–O3", "group": "OH", "length_ang": 1.764, "bond_order": 0.55, "charge": -0.88, "hydrogen_bonds_accepted": 1, "angle_from_the_leaving_atom": 93}, {"atoms": "Si2–O4", "group": "OH", "length_ang": 1.775, "bond_order": 0.56, "charge": -0.85, "hydrogen_bonds_accepted": 1, "angle_from_the_leaving_atom": 95}, {"atoms": "Si2–F8", "group": "F", "length_ang": 1.761, "bond_order": 0.45, "charge": -0.61, "hydrogen_bonds_accepted": 1, "angle_from_the_leaving_atom": 175}, {"atoms": "Si2–F9", "group": "F", "length_ang": 1.722, "bond_order": 0.48, "charge": -0.63, "hydrogen_bonds_accepted": 0, "angle_from_the_leaving_atom": 90}], "other_changing_bonds": [{"atoms": "O4–H23", "length_ang": 1.501, "bond_order": 0.21}, {"atoms": "O11–H23", "length_ang": 1.042, "bond_order": 0.63}, {"atoms": "O11–H30", "length_ang": 1.2, "bond_order": 0.43}, {"atoms": "O12–H30", "length_ang": 1.222, "bond_order": 0.41}]}, {"point": "intermediate 3", "what": "an adduct", "molecules": "Si₃H₁₂N₂O₂F₂ + 3 H₂O", "free_energy_at_25_C_kJ_per_mol": {"ωB97M-V": -45.3, "PBE0-D3(BJ)": -30.8, "r²SCAN-D4": -44.8, "LC-ωPBE-D3(BJ)": -37.5, "ωB97M-V in C-PCM": -40.1}, "energy_without_thermal_terms_by_ωB97M-V_kJ_per_mol": -129.5, "centre": "Si2", "centre's_charge": 1.85, "centre's_neighbours": [{"atoms": "Si2–N5", "group": "N(Si)(Si), which leaves", "length_ang": 1.813, "bond_order": 0.61, "charge": -1.33, "hydrogen_bonds_accepted": 0}, {"atoms": "Si2–N1", "group": "NH₃", "length_ang": 1.966, "bond_order": 0.43, "charge": -0.75, "hydrogen_bonds_accepted": 0, "angle_from_the_leaving_atom": 91}, {"atoms": "Si2–O3", "group": "OH", "length_ang": 1.731, "bond_order": 0.58, "charge": -0.88, "hydrogen_bonds_accepted": 1, "angle_from_the_leaving_atom": 96}, {"atoms": "Si2–O4", "group": "OH₂", "length_ang": 1.944, "bond_order": 0.39, "charge": -0.7, "hydrogen_bonds_accepted": 0, "angle_from_the_leaving_atom": 176}, {"atoms": "Si2–F8", "group": "F", "length_ang": 1.691, "bond_order": 0.52, "charge": -0.64, "hydrogen_bonds_accepted": 0, "angle_from_the_leaving_atom": 97}, {"atoms": "Si2–F9", "group": "F", "length_ang": 1.709, "bond_order": 0.49, "charge": -0.62, "hydrogen_bonds_accepted": 0, "angle_from_the_leaving_atom": 93}]}, {"point": "saddle 4", "what": "Between the two ends of its descents, H16 moves from O4 to O10, H23 moves from O11 to N5 and H30 moves from O10 to O11.", "unstable_mode_per_cm": "391i", "that_mode_mostly_changes": ["O10–H30", "O11–H30", "N5–H23"], "free_energy_at_25_C_kJ_per_mol": {"ωB97M-V": -6.2, "PBE0-D3(BJ)": -0.7, "r²SCAN-D4": -21.8, "LC-ωPBE-D3(BJ)": -2.9, "ωB97M-V in C-PCM": -1.7}, "energy_without_thermal_terms_by_ωB97M-V_kJ_per_mol": -89.4, "centre": "Si2", "centre's_charge": 1.84, "centre's_neighbours": [{"atoms": "Si2–N5", "group": "N(Si)(Si), which leaves", "length_ang": 1.905, "bond_order": 0.53, "charge": -1.26, "hydrogen_bonds_accepted": 1}, {"atoms": "Si2–N1", "group": "NH₃", "length_ang": 1.988, "bond_order": 0.42, "charge": -0.75, "hydrogen_bonds_accepted": 0, "angle_from_the_leaving_atom": 174}, {"atoms": "Si2–O3", "group": "OH", "length_ang": 1.743, "bond_order": 0.57, "charge": -0.9, "hydrogen_bonds_accepted": 1, "angle_from_the_leaving_atom": 95}, {"atoms": "Si2–O4", "group": "OH", "length_ang": 1.75, "bond_order": 0.56, "charge": -0.88, "hydrogen_bonds_accepted": 1, "angle_from_the_leaving_atom": 96}, {"atoms": "Si2–F8", "group": "F", "length_ang": 1.727, "bond_order": 0.48, "charge": -0.64, "hydrogen_bonds_accepted": 0, "angle_from_the_leaving_atom": 90}, {"atoms": "Si2–F9", "group": "F", "length_ang": 1.728, "bond_order": 0.48, "charge": -0.63, "hydrogen_bonds_accepted": 0, "angle_from_the_leaving_atom": 90}], "other_changing_bonds": [{"atoms": "N5–H23", "length_ang": 1.547, "bond_order": 0.23}, {"atoms": "O10–H30", "length_ang": 1.316, "bond_order": 0.33}, {"atoms": "O11–H23", "length_ang": 1.076, "bond_order": 0.59}, {"atoms": "O11–H30", "length_ang": 1.124, "bond_order": 0.51}]}, {"point": "intermediate 4", "what": "an adduct", "molecules": "Si₃H₁₂N₂O₂F₂ + 3 H₂O", "free_energy_at_25_C_kJ_per_mol": {"ωB97M-V": -58.9, "PBE0-D3(BJ)": -43.0, "r²SCAN-D4": -58.3, "LC-ωPBE-D3(BJ)": -51.5, "ωB97M-V in C-PCM": -56.8}, "energy_without_thermal_terms_by_ωB97M-V_kJ_per_mol": -147.7, "centre": "Si2", "centre's_charge": 1.86, "centre's_neighbours": [{"atoms": "Si2–N5", "group": "NH(Si)(Si), which leaves", "length_ang": 2.004, "bond_order": 0.42, "charge": -1.09, "hydrogen_bonds_accepted": 0}, {"atoms": "Si2–N1", "group": "NH₃", "length_ang": 1.947, "bond_order": 0.45, "charge": -0.75, "hydrogen_bonds_accepted": 0, "angle_from_the_leaving_atom": 174}, {"atoms": "Si2–O3", "group": "OH", "length_ang": 1.727, "bond_order": 0.59, "charge": -0.9, "hydrogen_bonds_accepted": 1, "angle_from_the_leaving_atom": 92}, {"atoms": "Si2–O4", "group": "OH", "length_ang": 1.726, "bond_order": 0.59, "charge": -0.89, "hydrogen_bonds_accepted": 1, "angle_from_the_leaving_atom": 93}, {"atoms": "Si2–F8", "group": "F", "length_ang": 1.714, "bond_order": 0.49, "charge": -0.63, "hydrogen_bonds_accepted": 0, "angle_from_the_leaving_atom": 87}, {"atoms": "Si2–F9", "group": "F", "length_ang": 1.717, "bond_order": 0.49, "charge": -0.63, "hydrogen_bonds_accepted": 0, "angle_from_the_leaving_atom": 88}]}, {"point": "saddle 5", "what": "Between the two ends of its descents, Si2–N5 breaks.", "unstable_mode_per_cm": "50i", "that_mode_mostly_changes": ["Si2–N5"], "free_energy_at_25_C_kJ_per_mol": {"ωB97M-V": -44.4, "PBE0-D3(BJ)": -31.9, "r²SCAN-D4": -46.4, "LC-ωPBE-D3(BJ)": -35.1, "ωB97M-V in C-PCM": -40.8}, "energy_without_thermal_terms_by_ωB97M-V_kJ_per_mol": -120.7, "centre": "Si2", "centre's_charge": 1.95, "centre's_neighbours": [{"atoms": "Si2–N5", "group": "NH(Si)(Si), which leaves", "length_ang": 3.315, "bond_order": 0, "charge": -1.18, "hydrogen_bonds_accepted": 0}, {"atoms": "Si2–N1", "group": "NH₃", "length_ang": 1.854, "bond_order": 0.52, "charge": -0.79, "hydrogen_bonds_accepted": 0, "angle_from_the_leaving_atom": 179}, {"atoms": "Si2–O3", "group": "OH", "length_ang": 1.676, "bond_order": 0.7, "charge": -0.87, "hydrogen_bonds_accepted": 1, "angle_from_the_leaving_atom": 71}, {"atoms": "Si2–O4", "group": "OH", "length_ang": 1.709, "bond_order": 0.62, "charge": -0.9, "hydrogen_bonds_accepted": 1, "angle_from_the_leaving_atom": 85}, {"atoms": "Si2–F8", "group": "F", "length_ang": 1.655, "bond_order": 0.59, "charge": -0.59, "hydrogen_bonds_accepted": 0, "angle_from_the_leaving_atom": 73}, {"atoms": "Si2–F9", "group": "F", "length_ang": 1.7, "bond_order": 0.53, "charge": -0.63, "hydrogen_bonds_accepted": 0, "angle_from_the_leaving_atom": 90}], "other_imaginary_modes_counted_as_real_per_cm": ["15i"]}, {"point": "the products' complex", "molecules": "SiH₅NO₂F₂ + Si₂H₇N + 3 H₂O", "free_energy_at_25_C_kJ_per_mol": {"ωB97M-V": -94.0, "PBE0-D3(BJ)": -82.5, "r²SCAN-D4": -95.9, "LC-ωPBE-D3(BJ)": -85.7, "ωB97M-V in C-PCM": -84.2}, "energy_without_thermal_terms_by_ωB97M-V_kJ_per_mol": -172.7, "centre": "Si2", "centre's_charge": 1.96, "centre's_neighbours": [{"atoms": "Si2–N5", "group": "NH(Si)(Si), which leaves", "length_ang": 3.857, "bond_order": 0, "charge": -1.18, "hydrogen_bonds_accepted": 0}, {"atoms": "Si2–N1", "group": "NH₃", "length_ang": 1.953, "bond_order": 0.43, "charge": -0.77, "hydrogen_bonds_accepted": 0}, {"atoms": "Si2–O3", "group": "OH", "length_ang": 1.66, "bond_order": 0.72, "charge": -0.92, "hydrogen_bonds_accepted": 0}, {"atoms": "Si2–O4", "group": "OH", "length_ang": 1.652, "bond_order": 0.72, "charge": -0.9, "hydrogen_bonds_accepted": 1}, {"atoms": "Si2–F8", "group": "F", "length_ang": 1.691, "bond_order": 0.53, "charge": -0.64, "hydrogen_bonds_accepted": 0}, {"atoms": "Si2–F9", "group": "F", "length_ang": 1.64, "bond_order": 0.58, "charge": -0.61, "hydrogen_bonds_accepted": 0}], "imaginary_modes_counted_as_real_per_cm": ["18i"]}], "another_path": {"mechanism": "associative: the centre takes a new group, and the bond breaks afterwards", "points": ["the reactants' complex", "saddle 1", "intermediate 1", {"point": "saddle 6", "what": "Between the two ends of its descents, H27 moves from O12 to N5.", "unstable_mode_per_cm": "940i", "that_mode_mostly_changes": ["N5–H27", "O12–H27"], "free_energy_at_25_C_kJ_per_mol": {"ωB97M-V": 10.1, "PBE0-D3(BJ)": 8.4, "r²SCAN-D4": -6.2, "LC-ωPBE-D3(BJ)": 9.1, "ωB97M-V in C-PCM": 15.8}, "energy_without_thermal_terms_by_ωB97M-V_kJ_per_mol": -68.3, "centre": "Si2", "centre's_charge": 1.86, "centre's_neighbours": [{"atoms": "Si2–N5", "group": "N(Si)(Si), which leaves", "length_ang": 1.888, "bond_order": 0.54, "charge": -1.23, "hydrogen_bonds_accepted": 1}, {"atoms": "Si2–N1", "group": "NH₃", "length_ang": 1.986, "bond_order": 0.43, "charge": -0.76, "hydrogen_bonds_accepted": 0, "angle_from_the_leaving_atom": 174}, {"atoms": "Si2–O3", "group": "OH", "length_ang": 1.636, "bond_order": 0.78, "charge": -0.94, "hydrogen_bonds_accepted": 0, "angle_from_the_leaving_atom": 99}, {"atoms": "Si2–O4", "group": "OH", "length_ang": 1.661, "bond_order": 0.71, "charge": -0.89, "hydrogen_bonds_accepted": 0, "angle_from_the_leaving_atom": 89}, {"atoms": "Si2–F9", "group": "F", "length_ang": 1.652, "bond_order": 0.56, "charge": -0.6, "hydrogen_bonds_accepted": 0, "angle_from_the_leaving_atom": 91}], "other_changing_bonds": [{"atoms": "N5–H27", "length_ang": 1.36, "bond_order": 0.37}, {"atoms": "O12–H27", "length_ang": 1.179, "bond_order": 0.46}]}, {"point": "intermediate 5", "what": "an adduct", "molecules": "Si₃H₁₂N₂O₂F⁺ + F⁻ + 3 H₂O", "free_energy_at_25_C_kJ_per_mol": {"ωB97M-V": -20.5, "PBE0-D3(BJ)": -14.2, "r²SCAN-D4": -25.3, "LC-ωPBE-D3(BJ)": -18.1, "ωB97M-V in C-PCM": -14.0}, "energy_without_thermal_terms_by_ωB97M-V_kJ_per_mol": -102.5, "centre": "Si2", "centre's_charge": 1.88, "centre's_neighbours": [{"atoms": "Si2–N5", "group": "NH(Si)(Si), which leaves", "length_ang": 2.004, "bond_order": 0.42, "charge": -1.09, "hydrogen_bonds_accepted": 0}, {"atoms": "Si2–N1", "group": "NH₃", "length_ang": 1.926, "bond_order": 0.48, "charge": -0.77, "hydrogen_bonds_accepted": 0, "angle_from_the_leaving_atom": 173}, {"atoms": "Si2–O3", "group": "OH", "length_ang": 1.633, "bond_order": 0.76, "charge": -0.92, "hydrogen_bonds_accepted": 0, "angle_from_the_leaving_atom": 88}, {"atoms": "Si2–O4", "group": "OH", "length_ang": 1.634, "bond_order": 0.78, "charge": -0.93, "hydrogen_bonds_accepted": 0, "angle_from_the_leaving_atom": 89}, {"atoms": "Si2–F8", "group": "F", "length_ang": 1.643, "bond_order": 0.57, "charge": -0.59, "hydrogen_bonds_accepted": 0, "angle_from_the_leaving_atom": 86}], "imaginary_modes_counted_as_real_per_cm": ["30i"]}, {"point": "saddle 7", "what": "Between the two ends of its descents, Si2–N5 breaks.", "unstable_mode_per_cm": "194i", "that_mode_mostly_changes": ["Si2–N5"], "free_energy_at_25_C_kJ_per_mol": {"ωB97M-V": -11.9, "PBE0-D3(BJ)": -6.1, "r²SCAN-D4": -19.1, "LC-ωPBE-D3(BJ)": -5.6, "ωB97M-V in C-PCM": -6.6}, "energy_without_thermal_terms_by_ωB97M-V_kJ_per_mol": -86.7, "centre": "Si2", "centre's_charge": 1.93, "centre's_neighbours": [{"atoms": "Si2–N5", "group": "NH(Si)(Si), which leaves", "length_ang": 2.429, "bond_order": 0.21, "charge": -1.13, "hydrogen_bonds_accepted": 0}, {"atoms": "Si2–N1", "group": "NH₃", "length_ang": 1.872, "bond_order": 0.53, "charge": -0.79, "hydrogen_bonds_accepted": 0, "angle_from_the_leaving_atom": 174}, {"atoms": "Si2–O3", "group": "OH", "length_ang": 1.612, "bond_order": 0.8, "charge": -0.92, "hydrogen_bonds_accepted": 0, "angle_from_the_leaving_atom": 83}, {"atoms": "Si2–O4", "group": "OH", "length_ang": 1.613, "bond_order": 0.81, "charge": -0.93, "hydrogen_bonds_accepted": 0, "angle_from_the_leaving_atom": 82}, {"atoms": "Si2–F8", "group": "F", "length_ang": 1.613, "bond_order": 0.62, "charge": -0.57, "hydrogen_bonds_accepted": 0, "angle_from_the_leaving_atom": 80}]}, "the products' complex"]}, "net_reaction": {"about": "That bond's reaction with the neutral reagent, between separate molecules in the continuum with no explicit water, each at 1 mol/L but for water, which is pure. Against eight measured equilibria, ωB97M-V's net reactions are 28 kJ/mol (109%) too favourable for the four in which HF replaces a borate's OH, and 6 (47%) off on average for the rest. Against the NBS tables (Wagman et al., J. Phys. Chem. Ref. Data 11, Suppl. 2, 1982), ωB97M-V in SMD hydrates a lone HF 14 kJ/mol (43%) too weakly, and a water 4 kJ/mol (16%) too strongly, which by itself makes the side with HF too high.", "smiles": "F + N[Si](O)(O)N([SiH3])[SiH3] >> N[Si](O)(O)F + [SiH3]N[SiH3]", "free_energy_at_25_C_kJ_per_mol": {"ωB97M-V": -78.3, "PBE0-D3(BJ)": -74.3, "r²SCAN-D4": -83.7, "LC-ωPBE-D3(BJ)": -72.1, "CCSD(T)": -78.2, "ωB97M-V in C-PCM": -78.0}, "energy_without_thermal_terms_by_ωB97M-V_kJ_per_mol": -65.5}, "other_saddles_or_held_points": {"about": "These are the structures' own B3LYP-D4 energies, with no thermal terms, above the reactants' complex. None is on the paths above.", "list": [{"between": ["intermediate 3", "intermediate 1"], "is_a_saddle": true, "energy_kJ_per_mol": 44.8, "changing_bonds_ang": ["Si–F 2.16", "F–H 1.19", "O–H 1.55", "O–H 1.02", "O–H 1.16"]}]}, "starts_in_the_search": 10269, "series": ["Si–N(SiH₃)₂, with NH₂ or OH on the centre, in which what changes is the number of OH groups on the centre", "Si(NH₂)(OH)₂–N(SiH₃)₂ with each etchant"], "structures_ang": {"the separate cluster": ["N -1.350 0.827 1.599", "Si -0.063 -0.157 1.097", "O -0.504 -1.651 1.643", "O 1.455 0.200 1.646", "N 0.132 -0.035 -0.611", "Si -1.292 -0.124 -1.620", "Si 1.706 0.233 -1.321", "H -1.839 0.652 2.474", "H -1.383 1.812 1.344", "H 0.151 -2.362 1.593", "H 1.636 0.141 2.595", "H -2.321 -0.958 -0.956", "H -0.936 -0.737 -2.922", "H -1.872 1.218 -1.885", "H 1.525 0.271 -2.794", "H 2.655 -0.857 -0.986", "H 2.299 1.524 -0.896"], "the reactants' complex": ["N 1.163 -0.074 -0.399", "Si -0.590 0.417 -0.545", "O -0.595 1.887 -1.211", "O -1.188 0.339 0.951", "N -1.385 -0.689 -1.569", "Si -2.441 -1.898 -0.858", "Si -1.208 -0.585 -3.311", "F 2.077 1.254 3.304", "F 2.435 1.841 1.108", "O 0.181 -0.600 3.008", "O 1.206 -2.432 1.195", "O 0.943 3.703 -0.048", "H 1.259 -0.997 0.090", "H 1.716 0.623 0.157", "H -0.035 2.619 -0.812", "H -0.696 -0.012 1.747", "H -1.707 -2.724 0.130", "H -3.612 -1.280 -0.193", "H -2.917 -2.758 -1.967", "H 0.073 0.100 -3.608", "H -2.321 0.176 -3.929", "H -1.189 -1.950 -3.884", "H 1.628 -0.163 -1.310", "H 2.252 1.541 2.290", "H -0.300 -0.783 3.830", "H 0.875 0.067 3.233", "H 0.483 -3.011 0.907", "H 0.832 -1.921 1.948", "H 1.484 4.209 -0.674", "H 1.576 3.102 0.420"], "saddle 1": ["N 1.634 0.046 1.571", "Si 0.012 0.434 0.754", "O 0.485 1.921 0.240", "O -0.913 0.270 2.068", "N -0.113 -0.816 -0.406", "Si -0.050 -0.518 -2.130", "Si -0.541 -2.428 0.126", "F -3.810 0.067 -0.543", "F -1.910 1.331 -0.327", "O 3.600 -0.211 -0.466", "O 2.836 2.301 -1.263", "O -3.529 -0.214 2.126", "H 2.395 -0.085 0.863", "H 1.940 0.788 2.213", "H -3.803 -0.163 1.183", "H -1.905 0.161 2.043", "H -1.352 -0.838 -2.766", "H 0.297 0.893 -2.388", "H 0.980 -1.394 -2.744", "H 0.255 -2.787 1.325", "H -1.981 -2.541 0.461", "H -0.233 -3.358 -0.987", "H -4.044 0.473 2.577", "H 3.334 -0.873 -1.123", "H 1.595 -0.815 2.128", "H 3.392 0.663 -0.879", "H 1.987 2.248 -0.773", "H 2.581 2.386 -2.194", "H -0.228 2.399 -0.216", "H -2.912 0.658 -0.472"], "intermediate 1": ["N -0.414 1.435 -0.604", "Si -0.069 -0.540 -0.442", "O 1.525 -0.082 -0.740", "O -0.685 -0.523 1.104", "N -1.126 -0.899 -1.785", "Si -0.684 -2.231 -2.826", "Si -2.687 -0.187 -2.066", "F -0.904 1.868 2.394", "F 0.401 -2.173 -0.265", "O 1.347 1.503 3.046", "O 1.157 -1.201 3.056", "O 2.781 1.849 0.802", "H -0.185 1.767 -1.546", "H -1.371 1.739 -0.401", "H 2.137 -0.832 -0.777", "H -0.932 0.334 1.511", "H -1.101 -3.559 -2.309", "H 0.774 -2.243 -3.085", "H -1.387 -2.021 -4.120", "H -3.200 0.403 -0.804", "H -3.633 -1.231 -2.532", "H -2.647 0.890 -3.090", "H 0.181 1.970 0.037", "H 0.117 1.743 2.702", "H 1.921 1.667 2.245", "H 1.368 0.516 3.173", "H 0.743 -1.614 3.829", "H 0.442 -1.133 2.381", "H 3.721 1.632 0.900", "H 2.411 1.150 0.213"], "saddle 2": ["N 1.547 -1.086 0.978", "Si 0.378 0.391 0.540", "O -0.282 -0.648 -0.661", "O -1.010 1.408 0.481", "N 1.576 1.253 -0.468", "Si 1.709 0.816 -2.135", "Si 2.524 2.512 0.243", "F -0.832 -0.813 2.020", "F 0.883 1.077 2.004", "O -3.502 0.488 0.018", "O -1.267 -3.162 -0.535", "O -2.786 -1.775 1.131", "H 1.098 -1.721 1.645", "H 2.421 -0.764 1.403", "H -1.059 -0.274 -1.101", "H -3.652 0.504 -0.939", "H 0.455 1.028 -2.906", "H 2.753 1.664 -2.769", "H 2.124 -0.599 -2.333", "H 3.335 3.169 -0.816", "H 1.692 3.569 0.876", "H 3.476 2.017 1.274", "H -1.571 -3.409 -1.422", "H 1.796 -1.638 0.153", "H -1.009 2.111 1.144", "H -2.603 0.896 0.155", "H -2.401 -2.399 0.447", "H -0.777 -2.307 -0.651", "H -1.840 -1.313 1.600", "H -3.180 -0.996 0.624"], "intermediate 2": ["N -0.708 1.079 2.535", "Si -0.034 0.998 0.661", "O 0.561 1.108 -1.005", "O -1.535 0.177 0.141", "N 0.723 -0.636 1.023", "Si 2.432 -0.713 1.224", "Si -0.256 -2.036 1.245", "F -0.848 2.515 0.499", "F 1.351 1.824 1.250", "O -1.736 -0.700 -2.159", "O 0.808 -1.156 -2.418", "O -1.234 1.740 -2.917", "H -0.024 0.686 3.186", "H -1.580 0.562 2.678", "H 1.359 1.652 -1.057", "H -1.672 -0.372 -1.125", "H 3.174 -0.002 0.151", "H 2.874 -2.135 1.167", "H 2.925 -0.183 2.526", "H -0.854 -2.590 0.001", "H -1.369 -1.827 2.212", "H 0.585 -3.125 1.816", "H 0.880 -0.356 -1.826", "H -0.885 2.044 2.825", "H -2.325 0.725 0.261", "H -0.512 1.647 -2.235", "H 1.193 -1.892 -1.921", "H -1.702 0.190 -2.641", "H -0.779 1.858 -3.765", "H -0.811 -1.080 -2.334"], "saddle 3": ["N 1.671 -1.017 1.156", "Si 0.110 0.114 0.764", "O 0.174 -0.590 -0.852", "O -1.413 0.971 0.454", "N 1.200 1.523 0.307", "Si 1.834 1.594 -1.293", "Si 1.611 2.681 1.516", "F -0.852 -1.243 1.339", "F 0.170 0.615 2.410", "O -0.413 -3.101 -1.578", "O -3.215 -0.191 -0.905", "O -2.584 -2.416 -0.212", "H 1.404 -1.967 1.430", "H 2.229 -0.632 1.921", "H -0.498 -0.207 -1.432", "H -0.076 -2.198 -1.320", "H 0.798 1.694 -2.357", "H 2.670 2.821 -1.424", "H 2.727 0.455 -1.642", "H 2.455 2.142 2.619", "H 2.409 3.773 0.892", "H 0.432 3.342 2.139", "H -2.518 0.352 -0.351", "H 2.291 -1.103 0.346", "H -1.249 1.878 0.161", "H -0.388 -3.119 -2.546", "H -1.921 -2.780 -0.869", "H -4.098 0.045 -0.575", "H -1.989 -2.105 0.521", "H -2.973 -1.331 -0.619"], "intermediate 3": ["N -0.923 -0.803 0.409", "Si 0.374 0.328 -0.542", "O 0.739 1.053 0.987", "O 1.691 -1.036 -0.111", "N -0.936 1.499 -0.986", "Si -1.760 1.318 -2.490", "Si -1.274 2.786 0.111", "F 1.632 1.132 -1.338", "F 0.082 -0.643 -1.918", "O 1.740 -1.991 2.363", "O 0.388 0.101 3.468", "O 1.563 -3.077 -1.854", "H -1.439 -0.263 1.110", "H -0.521 -1.607 0.899", "H 1.543 1.590 0.973", "H 1.724 -1.390 0.828", "H -2.729 2.434 -2.658", "H -2.548 0.057 -2.582", "H -0.858 1.358 -3.673", "H -2.354 3.633 -0.469", "H -0.124 3.695 0.362", "H -1.778 2.321 1.432", "H 0.448 0.520 2.567", "H -1.618 -1.173 -0.244", "H 1.714 -1.818 -0.727", "H 0.972 -2.585 -2.449", "H -0.558 -0.035 3.623", "H 1.244 -2.823 2.413", "H 2.361 -3.246 -2.379", "H 1.205 -1.333 2.876"], "saddle 4": ["N -0.857 2.620 1.134", "Si -0.095 0.803 0.872", "O 0.447 1.280 -0.714", "O -1.623 0.319 0.170", "N 0.701 -0.926 0.795", "Si 2.453 -0.945 0.869", "Si -0.074 -2.164 1.764", "F -0.699 0.467 2.455", "F 1.346 1.444 1.580", "O -1.756 -0.655 -2.226", "O 0.368 -1.709 -1.685", "O -0.804 1.763 -3.030", "H -0.160 3.286 1.478", "H -1.629 2.623 1.806", "H 1.348 1.628 -0.712", "H -1.837 -0.282 -1.287", "H 3.044 -0.004 -0.108", "H 2.902 -2.315 0.492", "H 3.008 -0.682 2.220", "H 0.385 -3.492 1.269", "H -1.546 -2.123 1.623", "H 0.285 -2.103 3.204", "H 0.493 -1.406 -0.660", "H -1.223 2.995 0.255", "H -2.244 -0.043 0.816", "H -0.301 1.650 -2.175", "H 0.322 -2.679 -1.718", "H -1.509 0.150 -2.748", "H -0.128 1.783 -3.723", "H -0.617 -1.280 -2.017"], "intermediate 4": ["N -0.861 2.650 1.179", "Si -0.119 0.877 0.876", "O 0.445 1.303 -0.701", "O -1.600 0.331 0.178", "N 0.713 -0.942 0.755", "Si 2.510 -0.933 0.886", "Si -0.080 -2.185 1.789", "F -0.650 0.445 2.447", "F 1.348 1.431 1.576", "O -1.926 -0.618 -2.325", "O 0.398 -1.988 -1.924", "O -0.781 1.850 -3.045", "H -0.166 3.310 1.541", "H -1.634 2.637 1.851", "H 1.328 1.695 -0.701", "H -1.873 -0.310 -1.382", "H 3.080 0.049 -0.054", "H 2.957 -2.292 0.494", "H 2.905 -0.692 2.286", "H 0.346 -3.502 1.258", "H -1.547 -2.080 1.694", "H 0.410 -2.043 3.173", "H 0.533 -1.252 -0.228", "H -1.228 3.050 0.310", "H -2.241 0.004 0.823", "H -0.310 1.687 -2.185", "H 0.213 -2.938 -1.877", "H -1.618 0.174 -2.815", "H -0.083 1.850 -3.717", "H -0.469 -1.566 -2.161"], "saddle 5": ["N -2.719 0.940 -0.277", "Si -0.869 0.866 -0.183", "O -0.413 -0.140 1.078", "O -0.738 -0.463 -1.250", "N 2.440 0.699 -0.066", "Si 2.751 1.758 1.266", "Si 2.864 0.914 -1.731", "F -0.291 1.885 -1.351", "F -0.829 2.195 0.876", "O -1.593 -2.931 -0.507", "O -3.691 -1.575 0.647", "O 0.692 -2.635 1.203", "H -3.055 1.034 -1.243", "H -3.128 1.713 0.260", "H -0.326 0.308 1.932", "H -1.303 -2.066 -0.890", "H 2.536 3.155 0.816", "H 1.836 1.429 2.385", "H 4.145 1.666 1.785", "H 2.798 2.363 -2.039", "H 1.938 0.151 -2.600", "H 4.246 0.453 -2.045", "H -3.648 -1.640 1.613", "H -3.134 0.048 0.089", "H -2.959 -2.155 0.317", "H -0.875 -3.114 0.134", "H -0.701 -0.235 -2.189", "H 2.182 -0.254 0.198", "H 0.367 -1.705 1.133", "H 1.477 -2.666 0.636"], "the products' complex": ["N -2.470 0.779 -1.558", "Si -2.351 -0.502 -0.089", "O -1.859 -1.602 -1.231", "O -1.366 0.586 0.670", "N 1.490 -0.707 -0.377", "Si 1.705 -2.301 0.246", "Si 1.814 -0.072 -1.948", "F -2.298 -1.622 1.177", "F -3.966 -0.296 0.105", "O -0.008 0.148 2.947", "O 0.364 2.558 -0.063", "O 2.026 1.726 1.973", "H -3.109 0.467 -2.296", "H -2.803 1.697 -1.247", "H -1.630 -2.474 -0.876", "H 0.305 -0.757 3.098", "H 2.090 -2.238 1.679", "H 2.776 -2.969 -0.534", "H 0.479 -3.143 0.158", "H 2.732 1.096 -1.904", "H 2.451 -1.151 -2.743", "H 0.574 0.369 -2.642", "H -0.029 3.426 0.107", "H -1.559 0.930 -2.003", "H -0.348 1.904 0.142", "H 0.793 0.658 2.667", "H -0.961 0.324 1.539", "H 0.949 -0.087 0.228", "H 1.501 2.082 1.214", "H 2.706 1.171 1.560"], "saddle 6": ["N -3.669 0.288 1.141", "Si -1.904 -0.156 0.346", "O -1.344 1.193 1.083", "O -1.939 -1.646 1.079", "N -0.333 -0.677 -0.563", "Si -0.294 -2.403 -0.996", "Si 0.124 0.370 -1.926", "F 1.089 1.861 1.649", "F -2.682 0.074 -1.093", "O 3.813 -0.116 -0.177", "O 2.958 2.480 -0.082", "O 1.539 -0.518 1.144", "H -4.422 -0.347 0.855", "H -3.962 1.229 0.860", "H -0.387 1.442 1.211", "H -2.690 -1.916 1.627", "H -1.602 -2.887 -1.486", "H 0.682 -2.521 -2.114", "H 0.200 -3.223 0.128", "H -0.572 -0.051 -3.164", "H 1.584 0.252 -2.141", "H -0.219 1.772 -1.607", "H 2.240 2.332 0.592", "H -3.650 0.288 2.166", "H 3.746 -0.428 -1.092", "H 3.613 0.856 -0.221", "H 0.679 -0.607 0.342", "H 3.564 3.117 0.324", "H 2.413 -0.507 0.647", "H 1.425 0.450 1.469"], "intermediate 5": ["N 0.880 1.024 -0.734", "Si -0.214 -0.545 -0.507", "O 0.657 -1.137 0.741", "O -1.606 0.288 -0.315", "N -1.285 -2.239 -0.486", "Si -2.203 -2.545 -2.018", "Si -0.328 -3.678 0.071", "F 0.235 -0.986 -2.025", "F 0.823 2.612 1.578", "O 2.456 4.404 0.572", "O 2.056 0.459 2.357", "O -1.603 2.790 0.650", "H 1.857 0.780 -0.929", "H 0.566 1.594 -1.527", "H 1.249 -0.559 1.301", "H -1.599 1.246 -0.041", "H -2.597 -1.259 -2.620", "H -3.393 -3.346 -1.659", "H -1.305 -3.316 -2.901", "H 0.986 -3.652 -0.593", "H -0.260 -3.684 1.541", "H -1.087 -4.865 -0.396", "H 2.993 0.567 2.136", "H 0.889 1.649 0.099", "H 1.839 3.748 0.990", "H 2.650 5.044 1.271", "H 1.632 1.336 2.143", "H -1.981 -2.051 0.249", "H -0.695 2.820 1.060", "H -1.610 3.501 -0.009"], "saddle 7": ["N 1.007 1.136 -0.875", "Si -0.056 -0.382 -0.611", "O 0.767 -1.091 0.580", "O -1.492 0.322 -0.404", "N -1.393 -2.407 -0.495", "Si -2.291 -2.649 -2.000", "Si -0.410 -3.749 0.115", "F 0.232 -0.977 -2.082", "F 0.933 2.642 1.408", "O 2.550 4.591 0.687", "O 1.875 0.436 2.412", "O -1.591 2.671 0.785", "H 1.983 0.894 -1.085", "H 0.676 1.709 -1.660", "H 1.245 -0.536 1.274", "H -1.552 1.245 -0.004", "H -2.686 -1.349 -2.580", "H -3.509 -3.461 -1.751", "H -1.394 -3.386 -2.919", "H 0.886 -3.767 -0.594", "H -0.246 -3.619 1.576", "H -1.105 -5.033 -0.174", "H 2.843 0.468 2.371", "H 1.027 1.762 -0.032", "H 1.937 3.875 0.993", "H 2.613 5.202 1.435", "H 1.567 1.338 2.118", "H -2.019 -2.068 0.244", "H -0.643 2.767 1.081", "H -1.752 3.418 0.188"]}, "run_times": ["search by a learned potential (OrbMol-v2) plus a model of solvation (30 atoms): 864 s on 32 vCPUs (AMD EPYC).", "convergence of saddles, with the descents to their ends, by B3LYP-D4 in C-PCM water, in PySCF, 9 runs (30 atoms): 434 to 1,928 s each on 16 vCPUs (AMD EPYC, Intel Xeon).", "relaxation of the lowest candidates by B3LYP-D4 in C-PCM water, in PySCF, 8 runs (30 atoms): 112 to 891 s each on 16 vCPUs (AMD EPYC, Intel Xeon).", "vibrations by B3LYP-D4 in C-PCM water, in PySCF, 14 runs (30 atoms): 634 to 1,439 s each on 32 vCPUs (AMD EPYC, Intel Xeon).", "def2-TZVPD single points in PySCF, in four functionals in SMD water, and in ωB97M-V also in C-PCM and a vacuum, 15 runs (30 atoms): 642 to 934 s each on 8 vCPUs (AMD EPYC, Intel Xeon).", "search by a learned potential (OrbMol-v2) plus a model of solvation, 2 runs (13 to 17 atoms): 159 to 276 s each on 16 vCPUs (AMD EPYC).", "relaxation of the lowest candidates by B3LYP-D4 in C-PCM water, in PySCF (17 atoms): 175 s on 8 vCPUs (AMD EPYC).", "vibrations by B3LYP-D4 in C-PCM water, in PySCF (17 atoms): 204 s on 16 vCPUs (AMD EPYC).", "relaxation of the lowest candidates by B3LYP-D4 in C-PCM water, in PySCF, 4 runs (2 to 13 atoms): 12 to 132 s each on 4 vCPUs (AMD EPYC).", "vibrations by B3LYP-D4 in C-PCM water, in PySCF, 4 runs (2 to 13 atoms): 7 to 175 s each on 4 vCPUs (AMD EPYC).", "search by a learned potential (OrbMol-v2) plus a model of solvation, 3 runs (2 to 10 atoms): 11 to 216 s each on 4 vCPUs (AMD EPYC).", "def2-TZVPD single points in PySCF, in four functionals in SMD water, and in ωB97M-V also in C-PCM and a vacuum, 5 runs (2 to 17 atoms): 11 to 252 s each on 4 vCPUs (AMD EPYC)."]}